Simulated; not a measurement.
{"formula": "RuP2", "space_group": "Pnnm", "property": "point defect", "of": {"defect": "As on P's site"}, "method": {"name": "r²SCAN supercell at one k-point, searched from several starting structures in PBEsol, corrected for its size, and set against HSE06's band edges", "program": "VASP 6.6.1, with our DFT code for the band edges and the permittivity, and pydefect 0.10.1 for the correction", "known_error": "This sort of defect wasn't checked systematically, but donors' levels deeper than 0.1 eV were 0.4 eV from measured ones on average, and anion vacancies' 0.6 eV; formation energies were 0.5 eV off for Schottky and Frenkel pairs, nearly all in halides, and a like calculation of neutral oxygen vacancies was 0.8 eV off."}, "notes": ["Charges from +2 to −2 were calculated, in a supercell of 48 atoms whose images lie 9.7 Å apart. There, at one mean-value k-point, away from Γ, VASP relaxed 14 defect structures with PBEsol, and then, with r²SCAN, the best at each charge that the defect held. A relaxation stops, often at its first step in the second functional, once it is predicted to gain under 4 meV more in the first or 8 meV in the second, and that gain is counted. One that runs out of steps may have up to 50 meV left. The size correction (after Kumagai and Oba) uses a static permittivity of 26 to 33 by axis."], "caution": "Some of these results are doubtful; see the notes after them.", "values": {"host_band_gap_eV": 1.06, "stable_charges": [0], "transition_levels": [], "formation_energy_with_fermi_level_at_valence_band_top_eV": {"+2": 1.0, "0": 0.1}, "formation_energy_with_fermi_level_in_mid_gap_eV": 0.1, "growth_for_these_energies": {"favours_the_defect": "most", "chemical_potentials_from_elements_at_0_K_eV": {"As": -0.45, "P": -0.81}, "in_equilibrium_with": ["solid RuAs₂ from the Materials Project"]}}, "structure": {"cell": {"a": 5.116, "b": 5.902, "c": 2.896}, "sites": [["Ru", "2a", 0, 0, 0], ["P", "4g", 0.1628, 0.3736, 0]], "relaxed_in": "r²SCAN", "starting_structure": "a measured one from the Crystallography Open Database"}, "ground_state": {"method": "r²SCAN", "program": "our DFT code", "energy_above_hull_meV_per_atom": 0, "magnetic_order": "none"}, "notes_on_the_results": {"notes": ["Aligned by the mean electrostatic potential, HSE06's valence-band top lies 0.35 eV below r²SCAN's, and its conduction-band bottom 0.07 eV above r²SCAN's, whose gap is 0.63 eV with the supercell's settings. Unless it is said below, a deep level stays put while those edges move, so its depth changes by that edge's shift.", "The defect is neutral at every Fermi level, with no level in the gap. No positive state was found to be stable in the gap (though the crossing (+2/0) lies only 0.45 eV inside the valence band).", "At a charge of 0, it has 1 P at 2.29 Å and 3 Ru at 2.41 to 2.45 Å, where P had 1 P at 2.24 Å and 3 Ru at 2.37 Å.", "With the Fermi level at the valence-band top, the formation energy is 3.58 eV at a charge of −2. By these runs that charge is never stable, and in a larger cell the defect may not keep it.", "At a charge of +2, where it isn't stable, the last carriers may be the band's own, which only so small a cell holds near the defect. An electron that might trap itself beside it wasn't sought. Only the nearest neighbours are listed, so longer bonds may be left out.", "The remaining notes are on the crystal's structure and ground state.", "At its size, the gap in r²SCAN is typically 20 to 40% too narrow, by our tests, and can be under half the real one."]}, "run_times": {"this_property": ["Our DFT code, r²SCAN single point (6 atoms, 108 k-points): 4 s on 4 vCPUs (AMD EPYC).", "Our DFT code, HSE06 single point with band energies (6 atoms, 250 k-points, bands at 5 k-points): 52 s on 16 vCPUs (AMD EPYC).", "Our DFT code, r²SCAN single point with band energies (6 atoms, 250 k-points, bands at 4 k-points): 5 s on 4 vCPUs (AMD EPYC).", "Our DFT code, r²SCAN DFPT Γ-point phonons, permittivity and Born charges with their ground state (6 atoms, 270 k-points, further k-points of its own for the field's response): 18 s on 16 vCPUs (AMD EPYC).", "pydefect, finite-size charge corrections, 15 runs: 2 to 5 s each on 4 vCPUs (Intel Xeon), summing to 49 s.", "Its runs, timed or not, include those on the perfect crystal, and any on an element, but not those behind its hull of competing phases."]}}